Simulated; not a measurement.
{"formula": "Cu2CdSnSe2S2", "space_group": "Fmm2", "property": "refractive index and optical absorption", "method": {"name": "r²SCAN by independent particles, moved to HSE06's gap, without excitons, local fields, phonons or spin–orbit coupling", "program": "dft", "known_error": "In our tests on 54 crystals with direct gaps over 1.2 eV, it missed the refractive index measured below the gap by 3% on average, while Abbe numbers were about a quarter too high, and absorption near the edge was often only half the measured."}, "notes": ["The onsets share the error of HSE06's gap. In our tests on 80 compounds of Cu or Ag, HSE06 missed the measured gap by 0.35 eV on average, and was usually too narrow.", "The remaining notes are on the crystal's structure and ground state.", "The ground state's two gaps alone don't show whether spin–orbit coupling has inverted the bands.", "r²SCAN puts Cu's and Ag's filled d levels too high, so such a compound's gap is typically 0.6 to 1.1 eV too narrow, and can close."], "caution": "Some of these results are doubtful; see the notes after them.", "values": {"refractive_index_at_long_wavelengths": 3.02, "electronic_permittivity": 9.12, "refractive_index_at_589_nm": 3.3, "refractive_index_at_589_nm_by_polarisation": {"along a": 3.25, "along b": 3.17, "along c": 3.49}, "birefringence_at_long_wavelengths": 0.21, "birefringence_at_589_nm": 0.32, "abbe_number": null, "onset_of_direct_absorption_at_1_per_μm_eV": 0.89, "onset_above_band_gap_eV": 0.03, "onset_of_direct_absorption_at_10_per_μm_eV": 1.82, "direct_absorption_at_589_nm_per_μm": 18, "efficiency_of_an_ideal_solar_cell_0.5_μm_thick_by_direct_absorption_percent": 27.4}, "structure": {"cell": {"a": 8.077, "b": 8.073, "c": 11.194}, "sites": [["Cu", "8b", 0.25, 0.25, 0], ["Cd", "4a", 0, 0, 0.2284], ["Sn", "4a", 0, 0, 0.7347], ["Se", "8d", 0.2465, 0, 0.8779], ["S", "8c", 0, 0.2393, 0.598]], "relaxed_in": "r²SCAN", "starting_structure": "a calculated one from the Open Quantum Materials Database"}, "ground_state": {"method": "r²SCAN", "program": "dft", "energy_above_hull_meV_per_atom": 20, "magnetic_order": "none"}, "notes_on_the_results": {"notes": ["Every transition is moved up by 0.67 eV, which makes the least direct gap 0.86 eV, as in HSE06. That is also its band gap.", "The transition across r²SCAN's least direct gap, at Γ, is weak: its Kane energy 2|p|²/m is 0.80 eV, as a mean over polarisations (0.00 along a, 2.4 along b and 0.00 along c). The first transition at that point whose mean Kane energy is 1 eV or more lies 0.07 eV higher.", "The polarisations' onsets lie close together: their spread, from where one reaches 1 per μm to where all do, is 0.05 eV.", "Up to 8 eV, the mean ε₂, smoothed, has peaks of 6.4 at 2.3 eV, 8.7 at 4.9 eV and 8.7 at 6.6 eV.", "Light of 589 nm lies above the direct gap, so the index there is the real part of a complex one, which we haven't tested and which can change fast with the wavelength. The mean index doesn't rise from 656 nm to 486, where it is 3.21 and 2.61, so it has no Abbe number.", "Sunlight (AM1.5G) offers 52.1 mA/cm² above the band gap of 0.86 eV, of which a film 500 nm thick on a mirror, with no reflection at its front, absorbs 51.8. With only the radiative loss of a perfect absorber with that gap, a film's efficiency would be 27.4%. That is as uncertain as the absorption near the edge.", "The shift exceeds the gap that it corrects, so the strength of the absorption near the edge is uncertain."]}, "run_times": {"this_property": ["HSE06 single point with band energies, 2 runs (8 atoms, 75 k-points): 65 s (bands at 2 k-points) and 75 s (bands at 4 k-points) on 16 vCPUs.", "HSE06 single point (8 atoms, 75 k-points): 39 s on 16 vCPUs (Intel Xeon).", "r²SCAN single point with independent-particle optics, 2 runs (8 atoms, 6×6×6 k-mesh): 27 s (1 k-point for the optics, 11 empty bands) and 2.4 min (35 empty bands) on 4 vCPUs (AMD EPYC).", "Together these used 59 vCPU-minutes."]}}